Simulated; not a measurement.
{"formula": "BaZn(BO3)F", "space_group": "P-6", "property": "band gap", "method": {"name": "HSE06, without phonons or spin–orbit coupling, but for the values that name the coupling", "program": "dft"}, "structure": {"cell": {"a": 5.061, "c": 4.294}, "sites": [["Ba", "1a", 0, 0, 0], ["Zn", "1d", "1/3", "2/3", 0.5], ["B", "1f", "2/3", "1/3", 0.5], ["O", "3k", 0.3836, 0.074, 0.5], ["F", "1c", "1/3", "2/3", 0]], "relaxed_in": "r²SCAN", "starting_structure": "a measured one from the Crystallography Open Database"}, "values": {"band_gap_eV": 5.47, "gap_type": "indirect", "valence_top_at": "K", "conduction_bottom_at": "Γ", "least_direct_gap_eV": 6.1, "least_direct_gap_at": "Γ", "band_gap_with_spin_orbit_eV": 5.46}, "measured": ["Measured: optical gap 5.56 eV (UV cut-off)."], "ground_state": {"method": "r²SCAN", "program": "dft", "energy_above_hull_meV_per_atom": 8, "band_gap_eV": 4.25, "magnetic_order": "none"}, "notes_on_the_results": {"notes": ["The gap with spin–orbit coupling is HSE06's, less the 0.01 eV that the coupling takes from the gap in r²SCAN on this structure."], "on_the_method": {"known_error": "In our tests on crystals other than halides to which it gave 4 to 6 eV, HSE06 missed 14 measured band gaps by 0.4 eV on average, nearly always too narrow, and 28 edges of absorption by as much, either way."}}, "run_times": {"this_property": ["HSE06 single point with band energies (7 atoms, 80 k-points, bands at 2 k-points): 11 s on 16 vCPUs (AMD EPYC).", "r²SCAN+SOC single point with band energies (7 atoms, 150 k-points, with a search for the band edges): 19 s on 16 vCPUs (AMD EPYC).", "Together these used 8.0 vCPU-minutes.", "Of these, the runs added for a study of the band edges with spin–orbit coupling used 5.1 vCPU-minutes."]}}